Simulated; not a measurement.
{"formula": "CsAlTe3", "space_group": "P2_1/c", "property": "refractive index and optical absorption", "method": {"name": "r²SCAN+rVV10 by independent particles, moved to HSE06's gap, without excitons, local fields, phonons or spin–orbit coupling", "program": "dft", "known_error": "In our tests on 54 crystals with direct gaps over 1.2 eV, it missed the refractive index measured below the gap by 3% on average, while Abbe numbers were about a quarter too high, and absorption near the edge was often only half the measured."}, "notes": ["Local fields, which are strong in a molecule or a molecular ion, would lower the index most along its bonds, and can halve the birefringence. If p, d or f levels of Te form a band edge, spin–orbit coupling mixes them, which can brighten a weak or forbidden transition, though not one that parity forbids, and can shrink the spread between polarisations.", "The onsets share the error of HSE06's gap. In our tests on 150 semiconductors to which it gave 1 to 4 eV, HSE06 missed the measured gap by 0.3 eV on average, and was up to about 1 eV too narrow in ionic ones.", "Coordinates of k are in the reciprocal axes of the conventional cell.", "The remaining notes are on the crystal's structure and ground state.", "The gap in r²SCAN+rVV10 is typically 20 to 30% too narrow, by our tests."], "caution": "Some of these results are doubtful; see the notes after them.", "structure": {"cell": {"a": 8.08, "b": 13.905, "c": 7.183, "beta": 103.12}, "sites": [["Cs", "4e", 0.2392, 0.0794, 0.2067], ["Al", "4e", 0.3246, 0.7263, 0.3483], ["Te", "4e", 0.044, 0.6789, 0.8547], ["Te", "4e", 0.2248, 0.5687, 0.1546], ["Te", "4e", 0.49, 0.1676, 0.8261]], "relaxed_in": "r²SCAN+rVV10", "starting_structure": "a calculated one from the Materials Project"}, "values": {"refractive_index_at_long_wavelengths": 2.43, "electronic_permittivity": 5.9, "refractive_index_at_589_nm": 2.72, "refractive_index_at_589_nm_by_polarisation": {"at 16° from a": 2.47, "along b": 2.7, "at 29° from c": 2.98}, "birefringence_at_long_wavelengths": 0.322, "birefringence_at_589_nm": 0.504, "abbe_number": null, "onset_of_direct_absorption_at_1_per_μm_eV": 2.33, "onset_above_band_gap_eV": 0.3, "onset_of_direct_absorption_at_10_per_μm_eV": 2.61, "direct_absorption_at_589_nm_per_μm": 0, "efficiency_of_an_ideal_solar_cell_0.5_μm_thick_by_direct_absorption_percent": 13.9}, "ground_state": {"method": "r²SCAN+rVV10", "program": "dft", "energy_above_hull_meV_per_atom": 8, "magnetic_order": "none"}, "notes_on_the_results": {"notes": ["Every transition is moved up by 0.51 eV, which makes the least direct gap 2.23 eV, as in HSE06. The band gap in HSE06 is 2.04 eV, and without phonons nothing is absorbed between the two.", "The transition across r²SCAN+rVV10's least direct gap, at a point near k = (0.02, 0, 0.2), is weak: its Kane energy 2|p|²/m is 0.08 eV, as a mean over polarisations. The first transition at that point whose mean Kane energy is 1 eV or more lies 1.54 eV higher.", "Some polarisation reaches 1 per μm at 2.28 eV, and at 2.40 eV all of them do, a spread of 0.12 eV. The first polarisation lies at 18° from c and the last nearly perpendicular to the bc plane, 79° apart.", "Up to 9 eV, the mean ε₂, smoothed, has peaks of 3.6 at 2.9 eV, 5.6 at 4.1 eV and 11 at 5.9 eV.", "The mean index rises by 0.3913 from 656 to 486 nm, for an Abbe number of 4.4, which doesn't count, since the crystal absorbs at or near those wavelengths.", "Sunlight (AM1.5G) offers 13.7 mA/cm² above the band gap of 2.04 eV, of which a film 500 nm thick on a mirror, with no reflection at its front, absorbs 8.8 by direct transitions. With only the radiative loss of a perfect absorber with that gap, a film's efficiency would be 13.9%.", "Spin–orbit coupling, which is left out, narrows the least direct gap by 0.08 eV, and may move the onsets by as much."]}, "run_times": {"this_property": ["HSE06 single point with band energies (20 atoms, 12 k-points, bands at 7 k-points): 51 s on 32 vCPUs (AMD EPYC).", "r²SCAN+rVV10 single point with independent-particle optics, 2 runs (20 atoms, 20 k-points): 36 s (1 k-point for the optics, 43 empty bands) and 14 min (131 empty bands) on 16 vCPUs (AMD EPYC).", "Together these used 4.4 vCPU-hours."]}}